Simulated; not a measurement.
{"formula": "Ce3Ga", "space_group": "Pm-3m", "property": "Raman spectrum", "method": {"name": "harmonic modes at Γ, from force constants by displacements in r²SCAN", "program": "The DFT code, with our own scripts for the modes and their symmetries", "known_error": "In our tests on 8 metals, half of 23 measured Raman lines were met within 2.1%, but three were 13 to 15% off."}, "notes": ["Scattering by magnons is left out.", "The k-points can move a metal's low modes far: in our tests a denser mesh raised one by half in one metal, and made a large imaginary one real in another.", "The remaining notes are on the crystal's structure and ground state.", "r²SCAN leaves the 4f electron of trivalent Ce at the Fermi level, which can make an insulator a metal. A partly filled 4f shell has several states in r²SCAN, and a calculation can end in one that is up to 0.1 eV per atom above the lowest.", "r²SCAN can give a metal moments that are too large, or that the real one lacks, and can choose the wrong order."], "caution": "Some of these results are doubtful; see the notes after them.", "structure": {"cell": {"a": 4.7}, "sites": [["Ce", "3c", 0, 0.5, 0.5], ["Ga", "1a", 0, 0, 0]], "relaxed_in": "r²SCAN", "starting_structure": "a calculated one from the Materials Project"}, "values": {"lines_allowed_by_symmetry": 0, "strongest_line_cm-1": null, "strongest_line_percent_of_area": null, "strongest_line_efficiency_1e-9_per_cm_per_sr": 0, "total_efficiency_1e-9_per_cm_per_sr": 0, "lines": [], "optical_modes_by_where_symmetry_allows_them": {"infrared": "2T1u", "neither Raman nor infrared": "T2u"}}, "ground_state": {"method": "r²SCAN", "program": "dft", "energy_above_hull_meV_per_atom": 3, "magnetic_order": "ferromagnetic"}, "notes_on_the_results": {"notes": ["There is no first-order Raman line. Weaker scattering by pairs of phonons isn't calculated.", "Its harmonic spectrum, by frozen waves, has a mode of 26i cm⁻¹ at R, so the crystal may distort at 0 K, and all of this is for the undistorted structure. r²SCAN can invent an imaginary mode in a magnetic metal: in our test it gave a stable ferromagnet (hcp Co) a large one, in two programs.", "The remaining notes are on the crystal's structure and ground state.", "Learned potentials relaxed some other structures of this formula and put them higher, and DFT didn't calculate them, so one may still be lower."]}, "run_times": {"this_property": ["r²SCAN finite-difference Γ-point phonons with their ground state (4 atoms, 2,048 k-points, spin-polarised): 1.7 min on 16 vCPUs (Intel Xeon)."]}}